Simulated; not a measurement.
{"formula": "ZrNiZn4", "space_group": "Pmma", "property": "electric field gradients and quadrupole couplings", "method": {"name": "r²SCAN", "program": "our DFT code", "known_error": "In our tests on 74 crystals, 83 quadrupole couplings of various elements lay typically 10% from the measured ones, and within 25% four times in five, though small ones can be far off."}, "notes": ["The gradients are for atoms at rest. Vzz is the tensor's principal value of largest size. A coupling is the size of eQVzz/h, for the isotope's tabulated quadrupole moment Q (Stone, IAEA, INDC(NDS)-0833, 2021). A site's number counts its element's sites in the structure's order.", "The gradient at Ni is less sure than the known error says. In our repeats of gradients over 0.3 × 10²¹ V/m² that passed our other checks, our DFT code's and VASP's sizes differed by over a quarter at 17 of 48 sites of Ni and 12 of 44 of Ir, against 4% of all others."], "caution": "Some of these results are doubtful; see the notes after them.", "values": {"sites": {"Zr": {"Vzz_1e21_V_per_m2": -2.14, "asymmetry": 0.63, "isotope": "91Zr", "quadrupole_coupling_size_MHz": 9.09, "highest_NQR_line_MHz": 2.56}, "Ni": {"Vzz_1e21_V_per_m2": 3.82, "asymmetry": 0.54, "isotope": "61Ni", "quadrupole_coupling_size_MHz": 15.0, "highest_NQR_line_MHz": 7.84}, "Zn1": {"Vzz_1e21_V_per_m2": -5.35, "asymmetry": 0.34, "Vzz_axis": "towards a neighbouring Ni", "isotope": "67Zn", "quadrupole_coupling_size_MHz": 15.8, "highest_NQR_line_MHz": 4.64}, "Zn2": {"Vzz_1e21_V_per_m2": 5.09, "asymmetry": 0.04, "Vzz_axis": "along a", "isotope": "67Zn", "quadrupole_coupling_size_MHz": 15.0, "highest_NQR_line_MHz": 4.5}, "Zn3": {"Vzz_1e21_V_per_m2": 3.76, "asymmetry": 0.73, "Vzz_axis": "at 90° to its shortest bond (to Ni)", "isotope": "67Zn", "quadrupole_coupling_size_MHz": 11.1, "highest_NQR_line_MHz": 3.07}}}, "structure": {"cell": {"a": 6.717, "b": 4.017, "c": 6.59}, "sites": [["Zr", "2e", 0.25, 0, 0.3799], ["Ni", "2e", 0.25, 0, 0.7612], ["Zn", "2a", 0, 0, 0], ["Zn", "2f", 0.25, 0.5, 0.0453], ["Zn", "4j", 0.0555, 0.5, 0.6837]], "relaxed_in": "r²SCAN", "starting_structure": "a calculated one from the Alexandria database"}, "ground_state": {"method": "r²SCAN", "program": "our DFT code", "energy_above_hull_meV_per_atom": 25, "magnetic_order": "none"}, "notes_on_the_results": {"notes": ["At Zr and Ni, a coarser mesh of k-points may change the gradient by up to a quarter, or by 0.04 × 10²¹ V/m² where it is small."]}, "run_times": {"this_property": ["Our DFT code, r²SCAN single point with electric field gradients (12 atoms, 1,040 k-points): 19 s on 16 vCPUs (AMD EPYC).", "Our DFT code, r²SCAN single point with electric field gradients (12 atoms, 504 k-points): 44 s on 4 vCPUs (AMD EPYC).", "Together these used 8.0 vCPU-minutes."]}}